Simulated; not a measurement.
{"formula": "Rb2KLaBr6", "space_group": "P2_1/c", "property": "effective masses", "method": {"name": "r²SCAN+rVV10 without spin–orbit coupling or phonons, as the bare bands' conductivity masses, averaged over each edge's carriers at 300 K", "program": "The DFT code and BoltzTraP2 26.3.1"}, "notes": ["A carrier's mass is the harmonic mean over directions.", "The distance to the next band is the least at one k-point, among the states within 0.1 eV of the edge.", "A density-of-states mass gives the effective density of states at 300 K, and can lie under the conductivity mass where a band isn't parabolic.", "Values are capped at 50 mₑ. A heavier mass is only rough, and the interpolation's noise can make it far too light.", "Coordinates of k are in the reciprocal axes of the conventional cell.", "The remaining notes are on the crystal's structure and ground state.", "The gap of a halide in r²SCAN+rVV10 is typically 25 to 35% too narrow, by our tests."], "caution": "Some of these results are doubtful; see the notes after them.", "structure": {"cell": {"a": 7.799, "b": 8.61, "c": 13.576, "beta": 122.87}, "sites": [["Rb", "4e", 0.2098, 0.0891, 0.747], ["K", "2a", 0, 0, 0], ["La", "2d", 0.5, 0, 0.5], ["Br", "4e", 0.136, 0.1767, 0.4452], ["Br", "4e", 0.2672, 0.7076, 0.4339], ["Br", "4e", 0.3869, 0.0457, 0.2582]], "relaxed_in": "r²SCAN+rVV10", "starting_structure": "a calculated one from the Alexandria database"}, "values": {"electron_mass_mₑ": "over 50", "electron_masses_by_direction_mₑ": {"along a": "over 50", "normal to the ab plane": "over 50", "along b": "over 50"}, "electron_density_of_states_mass_mₑ": 37, "effective_density_of_conduction_states_at_300_K_per_cm3": 5.7e+21, "conduction_bottom_at": "zone-boundary point k = (0.5, 0, 0)", "distance_to_the_next_conduction_band_eV": 0.0, "hole_mass_mₑ": 13, "hole_masses_by_direction_mₑ": {"normal to the ab plane": 6.4, "along b": 24, "along a": 34}, "hole_density_of_states_mass_mₑ": 14, "effective_density_of_valence_states_at_300_K_per_cm3": 1.4e+21, "valence_top_at": "zone-boundary point k = (0.5, 0, 0)", "distance_to_the_next_valence_band_eV": 0.0}, "ground_state": {"method": "r²SCAN+rVV10", "program": "dft", "energy_above_hull_meV_per_atom": 43, "magnetic_order": "none"}, "notes_on_the_results": {"notes": ["Electrons, whose edge lies at the zone-boundary point k = (0.5, 0, 0): 1100 mₑ along a, 2700 normal to the ab plane and 3700 along b, with a harmonic mean of 1900. Their density-of-states mass, with all bands and valleys, is 37.2 mₑ. Two bands meet at the edge, to within 5 meV.", "With spin–orbit coupling the valence top is at Γ, so the holes' masses may differ from these."], "on_the_method": {"known_error": "We have no test on bands as narrow as its electrons' and holes', whose masses depend strongly on the functional, and whose real carriers often hop as small polarons."}}, "run_times": {"this_property": ["r²SCAN+rVV10 single point with band energies, 5 runs (20 atoms, 12 k-points): from 11 s (bands at 25 k-points) to 47 s (bands at 320 k-points) on 16 vCPUs, summing to 2.3 min.", "r²SCAN+rVV10 single point with band energies (20 atoms, 12 k-points, bands at 1 k-point): 18 s on 4 vCPUs (Intel Xeon).", "BoltzTraP2, band interpolation and Boltzmann transport (20 atoms, 31 bands, 361 irreducible k-points): 9 s on 4 vCPUs (Intel Xeon).", "Together these used 38 vCPU-minutes."]}}